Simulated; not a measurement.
{"formula": "K2SO4", "space_group": "Pnma", "property": "the phonon spectrum, its stability, and the vibrational entropy and zero-point energy", "method": {"name": "harmonic phonons, starting from the crystal as relaxed in r²SCAN", "program": "dft", "settings": {"functional": "PBEsol"}, "run_in": "PBEsol", "as_run": ["The crystal was first relaxed again in that method, from 15.35 to 15.37 Å³ per atom.", "The LO–TO splitting is from Born charges and ε∞ found by perturbation theory with PBEsol."], "by_quantity": ["standard entropy: PBEsol, harmonic, at 298 K, on the crystal relaxed again in that", "heat capacity: PBEsol, harmonic, at constant volume, at 298 K, on the crystal relaxed again in that", "highest phonon at Γ without LO–TO splitting: PBEsol, harmonic, on the crystal relaxed again in that"], "in_general": "Force constants come from frozen waves, after relaxing the crystal again if the functional is another, and the LO–TO splitting from Born charges. Anharmonicity is left out, so a structure that heat keeps stable can have imaginary modes. Soft modes depend strongly on the cell, and therefore on the functional. Nine in ten simple crystals' entropies lie within 6% of measured ones (76 tests; CRC Handbook; Robie and Hemingway, 1995). The DFT code gives the forces and Born charges. Our own scripts find the force constants and frequencies at the calculated wavevectors. phonopy interpolates between them, and the scripts sum over its modes."}, "notes": ["Harmonic phonons with PBEsol, by frozen waves at 8 distinct wavevectors, interpolated by phonopy from a superlattice that is at least 11 Å across. The crystal was first relaxed again in that method, from 15.35 to 15.37 Å³ per atom. The LO–TO splitting is from Born charges and ε∞ found by perturbation theory with PBEsol.", "Dispersion: every mode's frequency in cm⁻¹ along three lines from Γ, in the reciprocal axes of the conventional cell, up to the wave that doubles the primitive cell. A point with * is interpolated. At ζ = 0 the modes have the field of a long wave along that line."], "structure": {"cell": {"a": 7.46, "b": 5.739, "c": 10.038}, "sites": [["K", "4c", 0.0116, 0.25, 0.2013], ["K", "4c", 0.3295, 0.25, 0.9103], ["S", "4c", 0.2671, 0.25, 0.5799], ["O", "4c", 0.2015, 0.25, 0.4398], ["O", "4c", 0.4651, 0.25, 0.5835], ["O", "8d", 0.1975, 0.0388, 0.6481]], "relaxed_in": "r²SCAN", "starting_structure": "a measured one from the Crystallography Open Database"}, "values": {"has_no_imaginary_phonon_by_PBEsol": true, "lowest_optical_phonon_at_Γ_(negative_if_imaginary)_by_PBEsol_in_cm⁻¹": 29, "highest_phonon_at_Γ_without_the_LO_shift_by_PBEsol_in_cm⁻¹": 1141, "lowest_phonon_among_the_waves_that_double_the_cell_(negative_if_imaginary)_by_PBEsol_in_cm⁻¹": 24, "most_imaginary_phonon_(negative_or_0_if_there_is_none)_by_PBEsol_in_cm⁻¹": 0, "top_of_the_phonon_spectrum_by_PBEsol_in_cm⁻¹": 1166, "mean_phonon_frequency_by_PBEsol_in_cm⁻¹": 391, "ratio_of_the_lowest_phonon_gap's_upper_edge_to_its_lower_(1_if_there_is_no_gap)_by_PBEsol": 1.91, "zero-point_energy_by_PBEsol_in_meV_per_atom": 72.7, "vibrational_entropy_at_298_K_by_PBEsol_in_J/(K·mol_of_atoms)": 26.2, "harmonic_heat_capacity_at_298_K_by_PBEsol_in_J/(K·mol_of_atoms)": 18.2}, "notes_on_the_results": {"notes": ["Structure in PBEsol: {\"group\": \"Pnma\", \"cell\": {\"a\": 7.454, \"b\": 5.743, \"c\": 10.051}, \"sites\": [[\"K\", \"4c\", 0.0096, 0.25, 0.2013], [\"K\", \"4c\", 0.329, 0.25, 0.9127], [\"S\", \"4c\", 0.2685, 0.25, 0.5801], [\"O\", \"4c\", 0.1999, 0.25, 0.44], [\"O\", \"4c\", 0.4676, 0.25, 0.5816], [\"O\", \"8d\", 0.1996, 0.0377, 0.6492]]} Neighbours: K1 has 9 O at 2.71 to 3.12 Å. K2 has 10 O at 2.69 to 3.14 Å [1 more O at 3.48 Å]. S has 4 O (1 at 1.48, 2 at 1.49 and 1 at 1.50 Å). O1 has 1 S at 1.50 Å and 5 K at 2.71 to 3.14 Å. O2 has 1 S at 1.48 Å and 4 K (1 at 2.69, 1 at 2.86 and 2 at 3.12 Å). O3 has 1 S at 1.49 Å and 5 K at 2.72 to 3.08 Å. The shortest K–S distance is 3.28 Å and K–K 3.75 Å.", "Stability: no mode is imaginary at the wavevectors that were calculated, and the interpolation finds none between them, though it can miss a weak instability to a uniform strain.", "At Γ the optical modes are at 29, 42, 60, 64, 69, 69, 79, 80, 81, 89, 93, 93, 93, 95, 96, 102, 103, 103, 104, 110, 110, 112, 113, 115, 116, 118, 121, 123, 126, 129, 130, 130, 131, 136, 136, 139, 148, 148, 149, 152, 156, 163, 166, 177, 177, 421, 423, 423, 424, 426, 429, 430, 430, 578, 580, 581, 582, 583, 583, 584, 585, 588, 588, 592, 598, 952, 953, 953, 953, 1062, 1074, 1075, 1077, 1078, 1080, 1081, 1099, 1120, 1121, 1135 and 1141 cm⁻¹. That is without the field of a longitudinal wave, with which the highest is 1166 cm⁻¹. No mode elsewhere is higher.", "On the zone's boundary, where a wave doubles the cell, the lowest mode at each point is 24 cm⁻¹ at q = (0, 0, 1/2), 42 cm⁻¹ at q = (1/2, 0, 0), 42 cm⁻¹ at q = (0, 1/2, 1/2), 46 cm⁻¹ at q = (0, 1/2, 0), 55 cm⁻¹ at q = (1/2, 0, 1/2), 67 cm⁻¹ at q = (1/2, 1/2, 0) and 68 cm⁻¹ at q = (1/2, 1/2, 1/2). The softest has 50% of its kinetic energy on O, 34% on K and 16% on S, and moves the atoms mostly along b. O moves furthest. Here q is in the reciprocal axes of the conventional cell.", "Branches, with each element's share of their kinetic energy: 48 from 0 to 220 cm⁻¹ (50% K, 42% O); 8 from 420 to 433 cm⁻¹ (100% O); 12 from 576 to 598 cm⁻¹ (78% O, 22% S); 4 from 952 to 953 cm⁻¹ (100% O); 12 from 1062 to 1166 cm⁻¹ (55% O, 45% S). The widest gap between them spans 354 cm⁻¹. The lowest gap runs from 220 to 420 cm⁻¹, and the frequency of its upper edge is 1.91 times that of its lower edge.", "The mean frequency is 391 cm⁻¹. By element it is 119 for K, 658 for S and 460 for O. At 298 K the root-mean-square displacement along one axis, averaged over all directions, is 0.145 Å for K, 0.112 Å for S and 0.167 Å for O.", "The zero-point energy is 72.7 meV per atom, and the vibrational free energy, with it, is 30 meV per atom at 298 K, −76 at 600 K and −270 at 1000 K. At 298 K the entropy is 26.2 and the heat capacity at constant volume 18.2 J/(K·mol of atoms), which is 73% of 3R. These leave out anharmonicity and thermal expansion.", "Along (ζ, 0, 0), ζ = 0: 0 (×3), 29, 42, 60, 64, 69, 69, 79, 80, 81, 89, 93, 93, 93, 95, 96, 102, 103, 103, 104, 110, 110, 113, 115, 116, 117, 118, 121, 123, 126, 129, 130, 130, 131, 136, 136, 139, 148, 149, 152, 156, 156, 163, 177, 177, 220, 421, 423, 423, 424, 426, 429, 430, 430, 578, 580, 581, 582, 583, 584, 585, 587, 588, 592, 596, 598, 953 (×2), 953, 953, 1062, 1074, 1075, 1077, 1078, 1080, 1081, 1120, 1121, 1135, 1141, 1166; ζ = 1/4*: 28, 29, 34, 48, 51, 61, 65, 70, 72, 77, 82, 84, 85, 87, 88, 94, 96, 96, 99, 102, 107, 109, 109, 111, 112, 114, 116, 121 (×2), 124, 125, 125, 126, 127, 130, 130, 133, 137, 139, 145, 148, 149, 155, 161, 161, 174, 184, 214, 421, 424, 424, 425, 425, 428, 429, 430, 578, 580, 581, 582, 582, 584, 584, 585, 590, 593, 596, 597, 953 (×2), 953 (×2), 1064, 1071, 1076, 1077, 1078, 1080, 1085, 1113, 1128, 1136, 1144, 1163; ζ = 1/2: 42 (×2), 50 (×2), 61 (×2), 74 (×2), 75 (×2), 83 (×2), 89 (×2), 89 (×2), 96 (×2), 99 (×2), 105 (×2), 105 (×2), 113 (×2), 116 (×2), 124 (×2), 125 (×2), 129 (×2), 133 (×2), 136 (×2), 143 (×2), 144 (×2), 159 (×2), 165 (×2), 198 (×2), 422 (×2), 425 (×2), 427 (×2), 429 (×2), 579 (×2), 581 (×2), 583 (×2), 584 (×2), 593 (×2), 596 (×2), 953 (×4), 1067 (×2), 1077 (×2), 1078 (×2), 1097 (×2), 1135 (×2), 1154 (×2).", "Along (0, ζ, 0), ζ = 0: 0 (×3), 29, 42, 60, 64, 69, 77, 79, 80, 81, 89, 93, 93, 93, 95, 96, 102, 103, 103, 104, 110, 110, 112, 113, 115, 116, 118, 121, 126, 129, 130, 130, 130, 131, 136, 136, 148, 148, 149, 152, 156, 163, 166, 177, 177, 205, 421, 423, 423, 424, 426, 429, 430, 430, 578, 580, 581, 583, 583, 584, 585, 588, 588, 591, 592, 598, 952, 953, 953, 953, 1062, 1074, 1075, 1077, 1080, 1081, 1099, 1120, 1121, 1135, 1141, 1147; ζ = 1/4*: 27, 36, 40, 52, 60, 63, 70, 74, 77, 80, 83, 86, 92, 93, 97, 99, 100, 100, 101, 103, 103, 104, 105, 109, 110, 110, 113, 119, 119, 120, 121, 128, 130, 131, 132, 134, 136, 139, 141, 146, 153, 154, 155, 161, 163, 174, 177, 194, 420, 421, 423, 426, 427, 429, 430, 433, 577, 578, 580, 583, 585, 586, 589, 589, 590, 591, 591, 596, 952, 952 (×2), 953, 1063, 1071, 1076, 1079, 1085, 1085, 1103, 1117, 1121, 1133, 1134, 1146; ζ = 1/2: 46 (×2), 51 (×2), 77 (×2), 78 (×2), 84 (×2), 86 (×2), 91 (×2), 94 (×2), 99 (×2), 101 (×2), 104 (×2), 112 (×2), 116 (×2), 118 (×2), 119 (×2), 124 (×2), 126 (×2), 127 (×2), 143 (×2), 145 (×2), 155 (×2), 158 (×2), 167 (×2), 177 (×2), 420 (×2), 423 (×2), 430 (×2), 433 (×2), 578 (×2), 582 (×2), 587 (×2), 588 (×2), 590 (×2), 592 (×2), 952 (×2), 952 (×2), 1069 (×2), 1071 (×2), 1093 (×2), 1108 (×2), 1123 (×2), 1140 (×2).", "Along (0, 0, ζ), ζ = 0: 0 (×3), 29, 42, 60, 65, 69, 69, 79, 80, 81, 89, 93, 93, 93, 95, 96, 102, 103, 103, 108, 110, 112, 113, 115 (×2), 116, 118, 121, 123, 126, 129, 130, 131, 136, 136, 139, 141, 148, 148, 149, 156, 163, 166, 175, 177, 211, 421, 423, 423, 424, 426, 429, 430, 430, 580, 581, 582, 583, 583, 584 (×2), 585, 588, 591, 592, 598, 952, 953, 953, 953, 1062, 1075, 1077, 1078, 1080, 1081, 1099, 1119, 1121, 1135, 1140, 1141; ζ = 1/4*: 14, 21, 28, 35, 47, 63, 64, 68, 71, 78, 80, 82, 87, 87, 88, 94, 95, 101, 102, 104, 105, 108, 109, 110, 111, 113, 114, 117, 117, 121, 122, 123, 127, 127, 133, 135, 135, 140, 142, 147, 148, 149, 156, 160, 172, 174, 183, 207, 421, 423, 423, 424, 427, 429, 429, 430, 581, 581, 582, 582, 584, 584, 585, 585, 588, 590, 594, 597, 952, 953, 953 (×2), 1064, 1075, 1076, 1077, 1079, 1080, 1102, 1114, 1126, 1135, 1140, 1140; ζ = 1/2: 24 (×2), 39 (×2), 65 (×2), 67 (×2), 72 (×2), 79 (×2), 82 (×2), 89 (×2), 98 (×2), 106 (×2), 107 (×2), 107 (×2), 111 (×2), 113 (×2), 119 (×2), 122 (×2), 126 (×2), 134 (×2), 137 (×2), 145 (×2), 149 (×2), 158 (×2), 173 (×2), 197 (×2), 422 (×2), 423 (×2), 428 (×2), 429 (×2), 582 (×4), 584 (×2), 585 (×2), 588 (×2), 596 (×2), 952 (×2), 953 (×2), 1070 (×2), 1076 (×2), 1080 (×2), 1108 (×2), 1132 (×2), 1140 (×2)."]}, "run_times": {"this_calculation": ["PBEsol single point, 29 runs (28 atoms): from 6 s (24 k-points) to 39 s (32 k-points) on 4 vCPUs, summing to 13 min.", "PBEsol single point, 83 runs (56 atoms, 16 k-points): 10 to 28 s each on 16 vCPUs, summing to 20 min.", "PBEsol relaxation (28 atoms, 24 k-points, 6 steps): 1.9 min on 4 vCPUs (Intel Xeon).", "PBEsol single point with band energies (28 atoms, 24 k-points, bands at 57 k-points): 8 s on 16 vCPUs (AMD EPYC).", "PBEsol single point with band energies (28 atoms, 24 k-points, bands at 14 k-points): 22 s on 4 vCPUs (Intel Xeon).", "PBEsol DFPT permittivity and Born charges with their ground state (28 atoms, 24 k-points): 1.9 min on 16 vCPUs (Intel Xeon).", "phonopy, phonon spectrum and thermal properties from given force constants (28 atoms): 6 s on 4 vCPUs (AMD EPYC).", "phonopy, phonon dispersion from given force constants (28 atoms): 2 s on 4 vCPUs (AMD EPYC).", "Together these used 7.0 vCPU-hours."]}}